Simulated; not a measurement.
{"formula": "Ni3Pt4In", "space_group": "Pmma", "property": "electric field gradients and quadrupole couplings", "method": {"name": "r²SCAN", "program": "our DFT code", "known_error": "These runs use our DFT code's usual PAW data, as the ground state did."}, "notes": ["The gradients are for atoms at rest. Vzz is the tensor's principal value of largest size. A coupling is the size of eQVzz/h, for the isotope's tabulated quadrupole moment Q (Stone, IAEA, INDC(NDS)-0833, 2021). A site's number counts its element's sites in the structure's order.", "Spin–orbit coupling is left out, which can move the gradients at and beside Pt and In. In our tests it moved some heavy elements' by next to nothing, and Bi's in Bi₂Se₃ by over half.", "The gradients are those of the magnetic state, whose order, uneven filling of the orbitals or slight distortion can give a site a gradient or an asymmetry that the structure's symmetry forbids. Where it makes a site's atoms differ, the largest is given. An NQR line leaves out the hyperfine field of that order, which would split it.", "The remaining notes are on the crystal's structure and ground state.", "r²SCAN can give a metal moments that are too large, or that the real one lacks, and can choose the wrong order."], "caution": "Some of these results are doubtful; see the notes after them.", "values": {"sites": {"Ni1": {"Vzz_1e21_V_per_m2": -3.27, "asymmetry": 0.98, "isotope": "61Ni", "quadrupole_coupling_size_MHz": 12.8, "highest_NQR_line_MHz": 7.36}, "Ni2": {"Vzz_1e21_V_per_m2": -1.7, "asymmetry": 0.95, "isotope": "61Ni", "quadrupole_coupling_size_MHz": 6.64, "highest_NQR_line_MHz": 3.79}, "Ni3": {"Vzz_1e21_V_per_m2": -3.77, "asymmetry": 0.05, "isotope": "61Ni", "quadrupole_coupling_size_MHz": 14.8, "highest_NQR_line_MHz": 7.39}, "Pt1": {"Vzz_1e21_V_per_m2": 9.33, "asymmetry": 0.32, "Vzz_axis": "at 51° to its shortest bond (to Ni)"}, "Pt2": {"Vzz_1e21_V_per_m2": 3.54, "asymmetry": 0.59, "Vzz_axis": "towards a neighbouring Ni"}, "In": {"Vzz_1e21_V_per_m2": -4.25, "asymmetry": 0.28, "isotope": "115In", "quadrupole_coupling_size_MHz": 79.4, "highest_NQR_line_MHz": 13.1}}}, "structure": {"cell": {"a": 8.843, "b": 5.605, "c": 4.614}, "sites": [["Ni", "2a", 0, 0, 0], ["Ni", "2e", 0.25, 0, 0.3648], ["Ni", "2f", 0.25, 0.5, 0.3913], ["Pt", "4h", 0, 0.2426, 0.5], ["Pt", "4k", 0.25, 0.2369, 0.8693], ["In", "2b", 0, 0.5, 0]], "relaxed_in": "r²SCAN", "starting_structure": "a calculated one from the Alexandria database"}, "ground_state": {"method": "r²SCAN", "program": "our DFT code", "energy_above_hull_meV_per_atom": 75, "magnetic_order": "ferromagnetic"}, "notes_on_the_results": {"notes": ["By Löwdin's projections in our DFT code, Pt1's d orbitals hold 9.09 electrons, and dxy + dx²−y² − (dxz + dyz)/2 − dz² is −0.07, with z along the axis of Vzz; Pt2's d orbitals hold 9.07 electrons, and dxy + dx²−y² − (dxz + dyz)/2 − dz² is −0.05, with z along the axis of Vzz. These counts move charge from anions to cations, so they compare only between sites with like neighbours, and to about 0.03 electron. A positive imbalance makes Vzz more positive, but uneven p orbitals, which aren't counted, often outweigh it.", "The gradient at Pt1 and Pt2 is what is left of large parts that cancel.", "The gradient at Ni1, Ni2 and Ni3 is less sure than the known error says. In our repeats of gradients over 0.3 × 10²¹ V/m² that passed our other checks, our DFT code's and VASP's sizes differed by over a quarter at 17 of 48 sites of Ni, against 4% of the sites of most other elements.", "At Ni1, Ni2, Ni3 and In, a coarser mesh of k-points may change the gradient by up to a quarter, or by 0.04 × 10²¹ V/m² where it is small.", "We haven't compared a gradient at Pt1 and Pt2 with measurement, so the known error doesn't cover it.", "Where the asymmetry is near 1, Vzz's sign and axis say little."]}, "run_times": {"this_property": ["Our DFT code, r²SCAN single point with electric field gradients (16 atoms, 800 k-points, spin-polarised): 3.4 min on 16 vCPUs (Intel Xeon).", "Our DFT code, r²SCAN single point with electric field gradients on a coarser k-mesh as a check (16 atoms, 384 k-points, spin-polarised): 3.9 min on 16 vCPUs (Intel Xeon).", "Our DFT code, r²SCAN single point (16 atoms, 384 k-points, spin-polarised): 3.9 min on 16 vCPUs (Intel Xeon).", "Together these used 3.0 vCPU-hours."]}}